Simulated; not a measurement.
{"formula": "BaNiUS4", "space_group": "P-1", "property": "refractive index and optical absorption", "method": {"name": "r²SCAN by independent particles, moved to HSE06's gap, without excitons, local fields, phonons or spin–orbit coupling", "program": "dft", "known_error": "We have no test on magnets, and in our tests on 54 other crystals with direct gaps over 1.2 eV, it missed the refractive index measured below the gap by 3% on average."}, "notes": ["Spin–orbit coupling, which is left out, splits a partly filled f shell, and may change the gap and this spectrum markedly.", "HSE06 can open a false gap in a magnetic chalcogenide, pnictide or intermetallic compound of V, Cr, Fe, Co or Ni that is really a metal, or make a real gap far too wide: in one of our tests three times the measured one.", "The onsets share the error of HSE06's gap. We have no test on such magnets, and in our tests on four magnetic dioxides of actinides HSE06 missed the measured gap by 0.3 eV on average.", "Coordinates of k are in the reciprocal axes of the conventional cell.", "The remaining notes are on the crystal's structure and ground state.", "A partly filled 5f shell has several states in r²SCAN, and a calculation can end in one that is up to 0.1 eV per atom above the lowest, with another gap and another ranking of the magnetic orders. An order of the 5f electrons can distort a crystal far more here than it really does: in our tests it strained a cubic one by 3.5%.", "The ground state's moments on uranium are the spins alone, without the orbital moments that spin–orbit coupling brings. The real moments on uranium, and their order, may be quite different, or they may vanish.", "r²SCAN puts the filled 5f levels of uranium too high and the empty ones too low, so the real gap may be much wider than r²SCAN's.", "The ground state's two gaps alone don't show whether spin–orbit coupling has inverted the bands.", "r²SCAN can choose the wrong magnetic order, or give one to a crystal that really has none."], "caution": "Some of these results are doubtful; see the notes after them.", "structure": {"cell": {"a": 6.289, "b": 6.503, "c": 8.532, "alpha": 88.52, "beta": 70.78, "gamma": 84.28}, "sites": [["Ba", "2i", 0.2502, 0.2485, 0.4369], ["Ni", "2i", 0.2254, 0.7423, 0.1796], ["U", "2i", 0.2339, 0.2104, 0.9377], ["S", "2i", 0.0059, 0.5026, 0.7978], ["S", "2i", 0.0336, 0.9858, 0.7742], ["S", "2i", 0.4222, 0.7469, 0.3515], ["S", "2i", 0.443, 0.7835, 0.9209]], "relaxed_in": "r²SCAN", "starting_structure": "a calculated one from the Alexandria database"}, "values": {"refractive_index_at_long_wavelengths": 3.0, "electronic_permittivity": 8.99, "refractive_index_at_589_nm": 3.01, "refractive_index_at_589_nm_by_polarisation": {"at 17° from a": 2.96, "at 43° from b": 3.19, "at 41° from c": 3.05}, "birefringence_at_long_wavelengths": 0.877, "birefringence_at_589_nm": 0.232, "abbe_number": null, "onset_of_direct_absorption_at_1_per_μm_eV": 1.66, "onset_above_band_gap_eV": 0.17, "onset_of_direct_absorption_at_10_per_μm_eV": 1.66, "direct_absorption_at_589_nm_per_μm": 33, "efficiency_of_an_ideal_solar_cell_0.5_μm_thick_by_direct_absorption_percent": 26.0}, "ground_state": {"method": "r²SCAN", "program": "dft", "energy_above_hull_meV_per_atom": 59, "magnetic_order": "ferrimagnetic"}, "notes_on_the_results": {"notes": ["Every transition is moved up by 1.43 eV, which makes the least direct gap 1.66 eV, as in HSE06. The band gap in HSE06 is 1.49 eV, and without a phonon or the flip of a spin nothing is absorbed between the two.", "The transition across r²SCAN's least direct gap, at a point near k = (0.49, −0.29, 0.13), is weak: its Kane energy 2|p|²/m is 0.11 eV, as a mean over polarisations. No transition at that point up to 3.0 eV higher has a mean Kane energy of 1 eV. But absorption is strong just above that gap, so the transition across the least direct gap doesn't describe the edge.", "The polarisations' onsets lie close together: their spread, from where one reaches 1 per μm to where all do, is 0.02 eV.", "Up to 9 eV, the mean ε₂, smoothed by 0.1 eV, has a peak of 9.9 at 1.8 eV.", "Light of 589 nm lies above the direct gap, so the index there is the real part of a complex one, which we haven't tested and which can change fast with the wavelength. The mean index doesn't rise from 656 nm to 486, where it is 3.18 and 2.54, so it has no Abbe number.", "Sunlight (AM1.5G) offers 29.2 mA/cm² above the band gap of 1.49 eV, of which a film 500 nm thick on a mirror, with no reflection at its front, absorbs 23.7 by direct transitions. With only the radiative loss of a perfect absorber with that gap, a film's efficiency would be 26.0%. That is as uncertain as the absorption near the edge.", "The shift exceeds the gap that it corrects, so the strength of the absorption near the edge is uncertain. Where that absorption is strong, the index is uncertain too, even at long wavelengths. In a magnet one shift for all transitions is crude, and those within an ion's own shell, which colour many such crystals, are missing. With uranium, spin–orbit coupling could lower the edge by anything from almost nothing to about 1.2 eV, and no value from this spectrum is corrected for that. If p, d or f levels of uranium form a band edge, spin–orbit coupling mixes them, which can brighten a weak or forbidden transition, though not one that parity forbids. r²SCAN misplaces the f levels of uranium, so the transitions from or to them are unreliable.", "The remaining notes are on the crystal's structure and ground state.", "The crystal's relaxation began in space group P2_1/m with 14 atoms in the primitive cell, and didn't keep that symmetry."]}, "run_times": {"this_property": ["HSE06 single point with band energies, 2 runs (14 atoms, 32 k-points, bands at 9 k-points, spin-polarised): 12 to 49 min each on 16 vCPUs.", "PBEsol+U single point, 2 runs (14 atoms, 12 k-points, spin-polarised): 33 s to 5.5 min each on 4 vCPUs (Intel Xeon).", "PBEsol+U search for the lowest filling of the orbitals (14 atoms, 12 k-points, spin-polarised, light settings): 4.8 min on 4 vCPUs (Intel Xeon).", "r²SCAN single point with independent-particle optics, with its SCF unconverged (14 atoms, 144 k-points, 105 empty bands, spin-polarised): 4.1 min on 16 vCPUs (Intel Xeon).", "r²SCAN single point with independent-particle optics (14 atoms, 144 k-points, 105 empty bands, k·p interpolation between the k-points, spin-polarised): 22 min on 32 vCPUs (Intel Xeon).", "r²SCAN single point with independent-particle optics (14 atoms, 144 k-points, 1 k-point for the optics, 62 empty bands, spin-polarised): 8.7 min on 16 vCPUs (AMD EPYC).", "Together these used 32 vCPU-hours."]}}